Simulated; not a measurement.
{"formula": "Ti4Sn2CO", "space_group": "P-3m1", "property": "optical response and colour of a metal", "method": {"name": "r²SCAN", "program": "dft", "known_error": "In our tests on 21 metals, its reflectance near 633 nm missed the measured one by 4 percentage points in the median, but by 19 to 28 in copper, TiN and AuAl₂, and in an earlier test by 38 in VN."}, "notes": ["The spectrum is that of independent particles, without local fields or spin–orbit coupling. The free electrons' damping isn't calculated, but taken as 0.1 eV. The transitions between bands are smeared by 0.1 eV, and their lifetimes, which would smooth peaks and dips, are left out.", "A reflectance is a flat surface's at normal incidence, and the colour is that of its mirror reflection in daylight. They and ε are means over polarisations. The film is free-standing and has that mean ε, and the sunlight is AM1.5G. The sphere is far smaller than the wavelength, and a value for a range is a mean over photon energy.", "The lowest plasmon is taken as the first energy at which ε₁ rises through zero with an ε₂ under 2, or under 5 if that zero is sharp. The strongest peak of energy loss can lie far higher. Over 8 eV ε₁ often grazes zero, so the plasmon can be many eV wide, and another zero could have counted. Its energy hasn't been tested against measurement."], "values": {"unscreened_plasma_energy_of_free_electrons_eV": 4.63, "least_unscreened_plasma_energy_over_polarisations_eV": 3.02, "polarisation_of_plasmon_and_onset": "across c", "lowest_plasmon_eV": 15.71, "interband_onset_eV": null, "reflectance_percent": {"450 nm": 48, "550 nm": 50, "633 nm": 52, "650 nm": 54}, "permittivity_at_633_nm": {"ε1": -0.51, "ε2": 16}, "interband_ε2": {"0.5 eV": 73, "0.75 eV": 35, "1 eV": 29, "1.25 eV": 23, "1.5 eV": 23, "2 eV": 16, "3 eV": 12, "5 eV": 12}, "plasmonic_quality_−ε1/ε2_at_633_nm": 0.03, "colour_CIELAB": {"L*": 76, "a*": -1, "b*": 1, "C*": 2}, "sunlight_absorbed_by_an_opaque_piece_percent": 42, "daylight_through_a_10_nm_film_percent": 26, "width_of_hyperbolic_range_eV": 0.0, "absorption_of_a_small_sphere_in_water_um2_per_um3": {"400 to 700 nm": 16, "700 to 1350 nm": 5.7}, "mean_interband_ε2_from_800_to_2500_nm": 33}, "structure": {"cell": {"a": 3.2, "c": 13.319}, "sites": [["Ti", "2d", "1/3", "2/3", 0.0826], ["Ti", "2d", "1/3", "2/3", 0.4253], ["Sn", "2d", "1/3", "2/3", 0.7449], ["C", "1a", 0, 0, 0], ["O", "1b", 0, 0, 0.5]], "relaxed_in": "r²SCAN", "starting_structure": "a calculated one from the Open Quantum Materials Database"}, "ground_state": {"method": "r²SCAN", "program": "dft", "energy_above_hull_meV_per_atom": 100, "magnetic_order": "none"}, "notes_on_the_results": {"notes": ["The free electrons' plasma energy is 4.63 eV (5.2 across c and 3.0 along c). The plasmon is given for light polarised across c, where the crystal conducts best. That polarisation's ε₁ first rises through zero at 2.07 eV, but with an ε₂ of 15 that is too damped to count as a plasmon. The lowest zero that is sharp, or has little loss, is the plasmon at 15.71 eV.", "Up to 8 eV, the mean ε₂ of the transitions between bands has a local peak of 15 at 4.3 eV. For light polarised across c, the ε₂ of the transitions between bands is already over 1 at 0.3 eV, the lowest energy that is looked at, so no onset is given. A clear window, in which it stays under 1 just above the plasmon, is looked for only where the plasmon lies under 5 eV.", "At 633 nm, by axis, ε is −2.7 + 15i across c and 3.8 + 19i along c. Depending on the polarisation, it reflects 53% across c and 50% along c, a contrast of 3 points.", "The absorption of a small sphere of it in water has no strong, clear peak between 0.5 and 5 eV, but rises to 46 μm² per μm³ by 5 eV. The sphere's plasmon needs ε₁ near −3.5 and a small ε₂.", "From 1.30 eV to 2.07 eV, ε₁ is negative for one polarisation and positive for another, and that is the widest of several such stretches. But to count as hyperbolic it has to be larger in size than ε₂ in both, and no such range is 0.05 eV wide. Within that stretch it comes nearest at 1.72 eV, where ε is −5.7 + 20i across c and 4.4 + 20i along c."]}, "run_times": {"this_property": ["r²SCAN single point with independent-particle optics (8 atoms, 784 k-points, 103 bands, k·p interpolation between the k-points): 2.8 min on 4 vCPUs (Intel Xeon)."]}}